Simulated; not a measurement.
{"formula": "Rb3Dy2ErO6", "space_group": "C2/m", "property": "Bader charges", "method": {"name": "r²SCAN, with Bader's analysis of the density", "program": "our DFT code", "known_error": "In our tests on ten compounds of lanthanides with 4f in the core, our DFT code's charge on the lanthanide was 0.03 to 0.08 e higher than VASP's, and no other element's differed by more."}, "notes": ["A Bader charge is not an oxidation state: in a salt it's usually smaller, and in an alloy it also counts how the atoms share the space.", "Our own script averages the atoms' charges, and gives any maximum of the density on a bond between two like atoms of a non-metal or metalloid to those atoms.", "The remaining notes are on the crystal's structure and ground state.", "Dy and Er are calculated as trivalent, with their 4f electrons held in the core, so those moments and levels are left out. Their PAW files are pslibrary's, regenerated with an added f projector that was set by agreement with VASP.", "The gap in r²SCAN is usually too narrow, but the 4f levels that are left out, above all Pr's and Tb's, can really lie inside a wide gap, and make the real one narrower still."], "structure": {"cell": {"a": 5.999, "b": 10.391, "c": 6.804, "beta": 107.09}, "sites": [["Rb", "2a", 0, 0, 0], ["Rb", "4g", 0, 0.3335, 0], ["Dy", "4h", 0, 0.1667, 0.5], ["Er", "2d", 0, 0.5, 0.5], ["O", "4i", 0.2279, 0, 0.6752], ["O", "8j", 0.2236, 0.3348, 0.6752]], "relaxed_in": "r²SCAN", "starting_structure": "a calculated one from the Alexandria database"}, "values": {"mean_charges_e": {"Rb": 0.81, "Dy": 2.12, "Er": 2.13, "O": -1.46}, "mean_basin_volumes_Å3": {"Rb": 22.7, "Dy": 13.9, "Er": 13.1, "O": 15.6}}, "ground_state": {"method": "r²SCAN", "program": "our DFT code", "energy_above_hull_meV_per_atom": 2, "magnetic_order_without_4f_moments": "none"}, "run_times": {"this_property": ["Our DFT code, r²SCAN single point with Bader charges (12 atoms, 200 k-points): 30 s on 4 vCPUs (Intel Xeon)."]}}